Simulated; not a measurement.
{"formula": "Ca3Fe3SbSi2O14", "space_group": "P321", "property": "a calculation that gave no result", "of": {"calculation": "magnetocrystalline anisotropy", "settings": {"functional": "r2SCAN", "self-consistent": false}}, "method": {"name": "magnetocrystalline anisotropy, for the crystal as relaxed in r²SCAN+U (U = 2.5 eV on Fe)", "program": "dft"}, "notes": ["The remaining notes are on the crystal's structure and ground state.", "In our tests on oxides, the gap in r²SCAN with a U missed measured ones by 0.5 eV on average, and was about as often too wide as too narrow.", "r²SCAN+U can choose the wrong magnetic order, or give one to a crystal that really has none."], "caution": "The crystal's structure or ground state is in some doubt; see the notes after the results.", "structure": {"cell": {"a": 8.124, "c": 5.078}, "sites": [["Ca", "3e", 0.4268, 0, 0], ["Fe", "3f", 0.75, 0, 0.5], ["Sb", "1a", 0, 0, 0], ["Si", "2d", "1/3", "2/3", 0.4467], ["O", "2d", "1/3", "2/3", 0.762], ["O", "6g", 0.0782, 0.2226, 0.7673], ["O", "6g", 0.1546, 0.6765, 0.3099]], "relaxed_in": "r²SCAN+U (U = 2.5 eV on Fe)", "starting_structure": "a calculated one from the Materials Cloud three-dimensional crystals database, as copied in the data set Massive Atomic Diversity"}, "ground_state": {"method": "r²SCAN+U", "program": "dft", "energy_above_hull_meV_per_atom": 42, "magnetic_order": "ferrimagnetic", "kind_of_order_is_decided_in_this_method": false}, "notes_on_the_results": {"notes": ["The anisotropy is not settled, since the spins' response to spin–orbit coupling comes out unstable. An unstable response may be the method's fault, or the calculated collinear order may be no minimum.", "The remaining notes are on the crystal's structure and ground state.", "The magnetic order is undecided, since most of the net moment is that of Fe spins, alone or in chains or layers, on which the other spins' couplings largely cancel, and no order was obtained that differs only in that these alternate.", "A non-collinear magnetic order, of which none was calculated, is likely to be lower."]}, "run_times": {"this_calculation": ["r²SCAN single point with force-theorem magnetic anisotropy, stopped by an error, 3 runs (23 atoms, 36 k-points, spin-polarised): 36 to 60 s each on 16 vCPUs (AMD EPYC), summing to 2.5 min."]}}